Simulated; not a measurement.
{"formula": "Cs3H2I3", "space_group": "P-1", "property": "band gap", "method": {"name": "HSE06, without phonons or spin–orbit coupling, but for the values that name the coupling", "program": "dft"}, "notes": ["The change that spin–orbit coupling makes to the gap is from HSE06 made self-consistent with it.", "Coordinates of k are in the reciprocal axes of the conventional cell."], "structure": {"cell": {"a": 4.708, "b": 6.605, "c": 11.038, "alpha": 105.23, "beta": 103.68, "gamma": 96.31}, "sites": [["Cs", "1a", 0, 0, 0], ["Cs", "2i", 0.1585, 0.6756, 0.3056], ["H", "2i", 0.4848, 0.5443, 0.5256], ["I", "1e", 0.5, 0.5, 0], ["I", "2i", 0.2659, 0.8617, 0.6899]], "relaxed_in": "r²SCAN+rVV10", "starting_structure": "a calculated one from the Alexandria database"}, "values": {"band_gap_eV": 4.89, "gap_type": "indirect, but nearly direct", "valence_top_at": "zone-boundary point k = (0, 0.5, −0.5)", "conduction_bottom_at": "Γ", "least_direct_gap_eV": 4.91, "least_direct_gap_at": "Γ", "band_gap_with_spin_orbit_eV": 4.64, "least_direct_gap_with_spin_orbit_eV": 4.67}, "ground_state": {"method": "r²SCAN+rVV10", "program": "dft", "energy_above_hull_meV_per_atom": 49, "band_gap_eV": 4.39, "band_gap_with_spin_orbit_eV": 4.17, "magnetic_order": "none"}, "notes_on_the_results": {"on_the_method": {"known_error": "In our tests on ten ionic halides to which it gave 4 to 6 eV, HSE06 was 1.1 to 2.6 eV narrower than the measured band gap."}}, "run_times": {"this_property": ["HSE06 single point with band energies, 2 runs (8 atoms): 9 s (18 k-points, bands at 2 k-points) and 14 s (24 k-points, bands at 5 k-points) on 16 vCPUs (Intel Xeon).", "HSE06+SOC single point with band energies (8 atoms, 18 k-points, bands at 2 k-points): 66 s on 16 vCPUs (Intel Xeon).", "Together these used 24 vCPU-minutes."]}}